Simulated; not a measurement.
{"material": "amorphous Mn₅₆Co₃₁Hf₁₃", "nominal_atomic_percent": {"Co": 31.0, "Hf": 13.0, "Mn": 56.0}, "how_its_cells_were_made": "The learned potential PET-OMat-S 1.0 cooled 4 melts of about 100 atoms (starting temperature 1600 to 1700 K) at 12 to 13 K/ps, with its pressure corrected to DFT's, to 45% of their starting temperature, and then to 300 K in a few ps. VASP, in r²SCAN at one k-point, with collinear spin from a ferromagnetic start, then relaxed each glass's atoms and volume at 0 K. So fast a quench leaves more disorder than a real glass has, and the composition may really crystallise or unmix.", "cell": "Number 1 of 2. One cell's values scatter about the glass's.", "atoms_in_the_cell": {"Co": 31, "Hf": 13, "Mn": 57}, "structure": {"method": "A learned potential's quench, relaxed in r²SCAN by VASP.", "cubic_cell_side_angstrom": 11.319, "positions_angstrom": {"Co": [[1.67, 7.74, 0.17], [9.09, 5.75, 10.29], [9.08, 9.74, 5.99], [4.25, 4.42, 8.23], [3.77, 5.54, 6.2], [7.1, 3.61, 11.15], [1.12, 7.27, 2.57], [10.54, 2.55, 7.26], [1.18, 8.08, 4.89], [2.86, 9.52, 4.3], [6.25, 6.65, 7.23], [1.63, 1.34, 7.06], [9.04, 9.82, 1.27], [8.28, 3.17, 7.02], [11.21, 9.18, 0.47], [6.47, 2.12, 8.44], [7.67, 3.12, 2.04], [8.51, 0.56, 3.72], [11.03, 6.2, 6.65], [8.98, 4.83, 3.21], [6.49, 4.52, 3.48], [10.77, 8.93, 2.97], [10.79, 2.03, 0.26], [5.39, 11.23, 7.39], [5.97, 1.62, 5.78], [0.54, 5.71, 0.45], [2.44, 8.36, 9.01], [7.37, 8.04, 5.35], [10.07, 1.44, 5.24], [1.96, 0.68, 2.94], [3.39, 3.25, 5.75]], "Hf": [[10.06, 7.07, 4.59], [1.54, 2.96, 1.34], [8.82, 7.22, 7.66], [3.52, 0.47, 5.44], [9.86, 6.98, 1.42], [1.15, 2.47, 4.67], [0.18, 6.82, 9.37], [7.3, 10.6, 10.0], [8.83, 2.43, 9.72], [8.13, 0.64, 6.96], [4.52, 8.57, 6.15], [0.21, 10.56, 4.71], [1.55, 4.02, 7.59]], "Mn": [[2.8, 9.8, 10.92], [6.78, 7.51, 9.59], [5.67, 8.62, 3.49], [9.94, 11.1, 10.67], [4.95, 0.55, 9.72], [10.76, 0.07, 2.2], [3.6, 2.25, 3.28], [10.97, 11.3, 7.17], [0.12, 3.99, 10.13], [5.43, 5.48, 10.58], [7.99, 5.4, 5.68], [6.25, 1.42, 0.43], [5.27, 6.3, 2.08], [8.68, 1.18, 1.1], [2.07, 9.79, 6.82], [10.33, 4.16, 5.36], [2.62, 5.26, 10.1], [1.56, 9.79, 2.17], [6.9, 10.74, 2.18], [10.16, 2.57, 2.97], [4.28, 10.89, 2.88], [3.91, 4.63, 3.8], [4.7, 9.38, 8.93], [4.03, 2.05, 7.74], [11.12, 8.61, 6.93], [4.18, 7.58, 10.94], [9.25, 8.39, 10.41], [6.12, 1.7, 3.25], [1.48, 5.39, 4.99], [6.94, 9.3, 7.39], [2.0, 7.0, 7.03], [1.16, 0.37, 0.21], [4.96, 3.06, 10.09], [0.19, 1.46, 9.19], [6.49, 10.65, 4.99], [8.55, 9.36, 3.61], [4.97, 3.68, 1.38], [9.68, 4.11, 0.82], [5.2, 10.06, 0.34], [7.65, 6.82, 3.29], [2.76, 5.61, 1.55], [8.03, 2.87, 4.64], [9.33, 9.91, 8.38], [7.04, 8.21, 0.97], [5.66, 6.33, 4.91], [3.61, 8.42, 1.86], [0.13, 4.95, 2.77], [9.89, 4.68, 8.1], [4.23, 6.78, 8.46], [5.85, 3.98, 6.3], [0.51, 9.76, 9.36], [7.14, 4.74, 8.66], [3.29, 7.13, 4.08], [2.67, 0.02, 8.78], [3.67, 1.1, 0.81], [2.45, 2.46, 10.0], [7.53, 5.61, 0.95]]}}, "density": {"method": "The volume that VASP's r²SCAN gave after the learned potential's quench.", "known_error": "Against 31 measured amorphous metals it was 3% high on average, and its root-mean-square error in a change was 9%.", "g_per_cm3": 8.33}}